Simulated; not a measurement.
{"formula": "Co2SiO4", "space_group": "Pnma", "property": "sound speeds, the Debye temperature, and rough estimates of the thermal conductivity", "method": {"name": "Christoffel's equation for sound, starting from the crystal as relaxed in BLYP", "program": "dft", "in_general": "The elastic constants, from strained cells in the ground state's own method, give the speeds and the Debye temperature. Cahill's model gives the conductivity of a glass, and Slack's formula a rough one for the crystal, with no scattering calculated and the anharmonicity guessed from Poisson's ratio. In our test on 51 measured crystals, with r²SCAN's elastic constants, Slack's was typically off by a factor of 2.6, either way. The ground state's own program gives the stresses. Our own scripts fit the elastic constants to them, and apply the published formulas."}, "structure": {"cell": {"a": 10.529, "b": 6.044, "c": 4.875}, "sites": [["Co", "4a", 0, 0, 0], ["Co", "4c", 0.2194, 0.25, 0.494], ["Si", "4c", 0.4037, 0.25, 0.9301], ["O", "4c", 0.0487, 0.25, 0.7139], ["O", "4c", 0.4079, 0.25, 0.2663], ["O", "8d", 0.1649, 0.5324, 0.2845]], "relaxed_in": "BLYP", "starting_structure": "a measured one from the Crystallography Open Database"}, "values": {"longitudinal_sound_speed_of_a_polycrystal_in_km/s": null, "shear_sound_speed_of_a_polycrystal_in_km/s": null, "Debye_mean_of_the_sound_speeds_in_km/s": null, "highest_sound_speed_in_any_direction_in_km/s": null, "lowest_sound_speed_in_any_direction_in_km/s": null, "acoustic_impedance_of_a_polycrystal_in_MRayl": null, "Debye_temperature_from_the_elastic_constants_in_K": null, "least_lattice_thermal_conductivity_at_300_K_by_Cahill's_model_in_W/(m_K)": null, "lattice_thermal_conductivity_at_300_K_by_Slack's_formula_in_W/(m_K)": null}, "notes_on_the_results": {"notes": ["Sound, from the elastic constants by the DFT code's BLYP: not settled, since a strained cell's calculation failed."]}, "run_times": {"this_calculation": ["BLYP relaxation in a fixed cell for the elastic constants, 4 runs (28 atoms, 720 k-points, spin-polarised): from 10 min (6 steps) to 2.1 h (7 steps) on 16 vCPUs, summing to 3.3 h.", "BLYP relaxation in a fixed cell for the elastic constants, with its SCF unconverged, 5 runs (28 atoms, 720 k-points, spin-polarised): 25 to 98 min each on 16 vCPUs (AMD EPYC), summing to 4.4 h.", "Together these used 124 vCPU-hours."]}}